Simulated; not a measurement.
{"formula": "TiPt3", "space_group": "Pm-3m", "property": "electron–phonon coupling and superconductivity", "method": {"name": "Harmonic phonons and their coupling to the electrons by linear response in r²SCAN, without spin–orbit coupling, and then the isotropic Eliashberg equations, with an assumed μ* of 0.13, the conventional value (arXiv:cond-mat/9604124), which we take at the phonons' root mean square energy", "program": "dft", "known_error": "In our tests on 39 superconductors it gave 0.3 to 5.5 times the measured transition temperature, and typically 1.3 times, on 20 its λ was typically 1.5 times the value inferred from experiment, and a few metals that hardly superconduct, or don't, got transitions of up to 12 K."}, "notes": ["The mesh of phonons stands for a supercell 12 Å wide. The electrons' smearing of 0.4 eV, with which the phonons were calculated, can hide a weak charge-density wave. For the sums over the Fermi surface, the phonons and their coupling were interpolated onto a much denser mesh.", "Spin–orbit coupling is left out, which may matter with Pt.", "A transition temperature of zero means that none was found down to 0.1 K."], "caution": "Some of these results are doubtful; see the notes after them.", "values": {"electron_phonon_coupling_lambda": 0.1, "lambda_by_the_element_that_moves": {"Ti": 0.02, "Pt": 0.09}, "three_lowest_branches_share_of_lambda_percent": 30, "most_strongly_coupled_share_of_the_zone_that_gives_half_of_lambda_percent": 16, "superconducting_temperature_K": 0.0, "superconducting_temperature_at_other_mu_star_K": {"0.10": 0, "0.16": 0}, "superconducting_temperature_anisotropic_K": 0.0, "sommerfeld_coefficient_with_phonon_enhancement_mJ_per_K2_per_mol_of_formula_units": 2.7, "states_of_both_spins_at_fermi_level_per_eV_per_atom": 0.26, "plasma_energy_eV": 2.6, "root_mean_square_fermi_speed_1e6_m_per_s": 0.38, "coupling_weighted_logarithmic_mean_phonon_energy_meV": 14, "coupling_weighted_root_mean_square_phonon_energy_meV": 18, "lambda_times_mean_square_phonon_energy_meV2": 32, "phonon_energy_below_which_half_of_lambda_lies_meV": 17, "highest_phonon_energy_meV": 32}, "structure": {"cell": {"a": 3.921}, "sites": [["Ti", "1a", 0, 0, 0], ["Pt", "3c", 0, 0.5, 0.5]], "relaxed_in": "r²SCAN", "starting_structure": "a measured one from the Crystallography Open Database"}, "ground_state": {"method": "r²SCAN", "program": "dft", "energy_above_hull_meV_per_atom": 0, "magnetic_order": "none"}, "notes_on_the_results": {"notes": ["With an eighth of the points on the mesh for the Fermi surface, λ comes out within 1%. The full mesh's density of states is within 3% of the converged one. The phonons' own mesh wasn't refined. The phonons were calculated directly at none of the wavevectors that would double the primitive cell, so an instability there could be missed."]}, "run_times": {"this_property": ["r²SCAN single point (4 atoms, 128 k-points): 4 s on 4 vCPUs (Intel Xeon 6975P-C).", "r²SCAN relaxation, 2 runs (4 atoms): 5 s (686 k-points, 4 steps) and 17 s (3,456 k-points, 3 steps) on 4 vCPUs.", "r²SCAN DFPT electron–phonon coupling with its ground state, Boltzmann resistivity and Eliashberg equations (4 atoms, 9×9×9 k-mesh, 3×3×3 q-mesh, 26×26×26 fine k- and q-mesh): 1.9 min on 16 vCPUs (AMD EPYC).", "Together these used 32 vCPU-minutes."]}}